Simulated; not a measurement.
{"formula": "CsNaCoCl4", "space_group": "P2_1/m", "property": "effective masses", "method": {"name": "r²SCAN+U+rVV10 without spin–orbit coupling or phonons, as the bare bands' conductivity masses, averaged over each edge's carriers at 300 K", "program": "The DFT code and BoltzTraP2 26.3.1"}, "notes": ["A carrier's mass is the harmonic mean over directions.", "The distance to the next band is the least at one k-point, among the states within 0.1 eV of the edge.", "The masses are averaged over magnetic domains.", "The moments are held in their order, which a real crystal may have lost at 300 K. Another order, even of nearly the same energy, can halve or double a heavy mass.", "Values are capped at 50 mₑ. A heavier mass is only rough, and the interpolation's noise can make it far too light.", "These masses can depend strongly on the U, and with the same U two codes differed by a quarter in one of our tests. Real carriers in such a crystal may hop as small polarons, which are left out.", "The remaining notes are on the crystal's structure and ground state.", "In our tests on five chlorides and bromides, the gap in r²SCAN with a U was up to 1.5 eV too narrow.", "r²SCAN+U+rVV10 can choose the wrong magnetic order, or give one to a crystal that really has none."], "caution": "Some of these results are doubtful; see the notes after them.", "structure": {"cell": {"a": 6.514, "b": 6.978, "c": 9.195, "beta": 109.31}, "sites": [["Cs", "2e", 0.2441, 0.25, 0.4373], ["Na", "2e", 0.2865, 0.25, 0.9537], ["Co", "2e", 0.7137, 0.25, 0.8283], ["Cl", "2e", 0.8883, 0.25, 0.651], ["Cl", "2e", 0.9527, 0.25, 0.0686], ["Cl", "4f", 0.48, -0.0022, 0.7906]], "relaxed_in": "r²SCAN+U+rVV10 (U = 2.3 eV on Co)", "starting_structure": "a calculated one from the Alexandria database"}, "values": {"electron_mass_mₑ": "over 50", "electron_masses_by_direction_mₑ": {"at 3° from c": 23, "along b": "over 50", "at 3° from the normal to the bc plane": "over 50"}, "electron_density_of_states_mass_mₑ": 17, "effective_density_of_conduction_states_at_300_K_per_cm3": 1.8e+21, "distance_to_the_next_conduction_band_of_its_spin_eV": 0.0, "hole_mass_mₑ": 19, "hole_masses_by_direction_mₑ": {"along b": 11, "along a": 19, "normal to the ab plane": "over 50"}, "hole_density_of_states_mass_mₑ": 14, "effective_density_of_valence_states_at_300_K_per_cm3": 1.3e+21, "distance_to_the_next_valence_band_of_its_spin_eV": 0.0}, "ground_state": {"method": "r²SCAN+U+rVV10", "program": "dft", "energy_above_hull_meV_per_atom": 50, "magnetic_order": "antiferromagnetic"}, "notes_on_the_results": {"notes": ["Electrons: 22.9 mₑ at 3° from c, 270 along b and 350 at 3° from the normal to the bc plane, with a harmonic mean of 60. Their density-of-states mass, with all bands and valleys, is 17.3 mₑ. At the edge's own wavevector, the next band of its spin lies 0.07 eV higher. Among the states within 0.1 eV of the edge, that vertical distance falls to zero.", "Holes: 10.8 mₑ along b, 18.9 along a and 97 normal to the ab plane, with a harmonic mean of 19.3. Their density-of-states mass, with all bands and valleys, is 13.6 mₑ. At the edge's own wavevector, the next band of its spin lies 0.05 eV lower. Among the states within 0.1 eV of the edge, that vertical distance falls to zero.", "The magnetic cell is twice as large as the crystal's primitive cell. That folds the bands, so the next band can be the same one, brought from another wavevector."], "on_the_method": {"known_error": "We have no test on magnets or on bands as narrow as its electrons' and holes', whose masses depend strongly on the functional and the U, and whose real carriers often hop as small polarons."}}, "run_times": {"this_property": ["r²SCAN+U+rVV10 single point with band energies, 6 runs (28 atoms, 60 k-points, spin-polarised): from 82 s (bands at 42 k-points) to 5.6 min (bands at 285 k-points) on 16 vCPUs, summing to 17 min.", "BoltzTraP2, band interpolation and Boltzmann transport (28 atoms, 28 bands, 295 irreducible k-points): 6 s on 4 vCPUs (AMD EPYC).", "Together these used 4.4 vCPU-hours."]}}